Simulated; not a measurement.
{"formula": "Ta2C", "space_group": "P-3m1", "property": "relaxed structure and formation energy", "method": {"name": "r²SCAN", "program": "our DFT code", "known_error": "On alloys and other crystals with few anions or none in our tests, it missed measured formation enthalpies by 0.05 eV per atom and volumes by 1.5% on average. Its competing phases and elements may have used one too. Put on one zero, their energies agreed within 0.13 meV per atom in nine of ten, but about one magnetic run in fifty ended in another state."}, "notes": ["A learned potential took the relaxation's first steps, and DFT finished it. No distortion of lower symmetry was looked for, except any that an order of spins or orbitals brings, so the crystal may be unstable against one.", "The values with spin–orbit coupling rest on a further run, with no atom moved. All the others leave it out. In our tests on six compounds, our DFT code and VASP differed by 0.01 eV per atom on average in the coupling's effect on the formation energy.", "The hull is built from a list of measured and predicted phases of these elements, in the same method. Most of those were relaxed by a learned potential and then loosely by DFT, which in a few left the potential's cell as it was.", "In our tests the cohesive energies of 22 transition metals missed by 0.4 eV per atom on average, and a compound carries its elements' errors in proportion.", "The states at the Fermi level are averaged over about 0.1 eV.", "The formation energy is relative to bcc Ta and graphite."], "values": {"formation_energy_eV_per_atom": -0.698, "energy_above_hull_meV_per_atom": 0, "cohesive_energy_eV_per_atom": 8.54, "band_gap_eV": 0.0, "states_at_fermi_level_per_eV_per_atom": 0.21, "unenhanced_sommerfeld_coefficient_mJ_per_K2_per_mol_of_atoms": 0.49, "density_g_per_cm3": 14.99, "volume_Å3_per_atom": 13.8, "magnetic_order": "none", "formation_energy_with_spin_orbit_eV_per_atom": -0.713, "band_gap_with_spin_orbit_eV": 0.0, "states_at_fermi_level_with_spin_orbit_per_eV_per_atom": 0.19, "dimensions_of_bonding": 3, "is_polar": false, "nearest_neighbours_Å": {"Ta–C": 2.19}, "neighbours": {"Ta": "3 C at 2.19 Å and 12 Ta (3 at 3.03, 3 at 3.08 and 6 at 3.11 Å)", "C": "6 Ta at 2.19 Å [CTa₆ octahedron]"}, "lowest_mixture_of_other_formulas": [{"formula": "Ta3C2", "space_group": "R-3m", "share_of_atoms": 0.833, "formation_energy_eV_per_atom": -0.707, "structure_is_from": "Alexandria"}, {"formula": "Ta", "space_group": "P-42_1m", "share_of_atoms": 0.167, "formation_energy_eV_per_atom": -0.01, "lies_below_the_elements_reference": true, "structure_is_from": "the Materials Project"}], "energy_above_that_mixture_meV_per_atom": -107}, "measured": ["Measured at an unlisted temperature: a = 3.106 Å and c = 4.946 Å (Zeitschrift für Kristallographie - New Crystal Structures 216, 329, 2001; COD 8101059). The relaxed volume is 0.2% larger. In the measured cell, the relaxed fractional coordinates put every atom within 0.01 Å of its measured place.", "The measured enthalpy of formation is −0.692 ± 0.033 eV per atom, derived from data at 1,740 to 1,900 K, at 298 K, from equilibrium pressures of CO, taken here to be of the form with space group P-3m1 (Kulkarni and Worrell, Metallurgical Transactions, 1973).", "A measured enthalpy of formation is usually for about 298 K, and from the elements in their standard states. It includes zero-point motion and the heat that the compound and its elements take up from 0 K, which a calculated formation energy leaves out.", "Measured: band gap 0 eV (a metal, no gap).", "Measured on Ta2C (hexagonal): cohesive energy 8.58 eV per atom (atomization energy from thermochemical data at 298 K).", "Measured: density 15.05 g/cm³ (Mo2C type, x-ray).", "Measured: density 15.1 g/cm³ (298 K).", "Measured: formation enthalpy -0.72 eV/atom (298.15 K).", "Measured: formation enthalpy -213.4 kJ/mol, or -0.7372 eV/atom (hexagonal, 298 K).", "Measured: formation enthalpy -51 kcal/mol (298 K).", "Measured: volume 13.77 Å³/atom (293 K, diffraction)."], "structure": {"cell": {"a": 3.11, "c": 4.943}, "sites": [["Ta", "2d", "1/3", "2/3", 0.2534], ["C", "1a", 0, 0, 0]], "relaxed_in": "r²SCAN", "before_relaxation": {"source": "a measured one from the Crystallography Open Database", "space_group": "P-3m1", "cell": {"a": 3.106, "c": 4.946}, "sites": [["Ta", "2d", "1/3", "2/3", 0.252], ["C", "1a", 0, 0, 0]]}}, "notes_on_the_results": {"notes": ["Through its 3 C, Ta shares edges with 3 Ta, and corners with 9 Ta (Ta–C–Ta 91 to 180°).", "Learned potentials relaxed some other structures of this formula and put them higher, and DFT didn't calculate them, so one may still be lower. The nearest are in space groups Pnma and Pbcn, and are estimated to lie about 25 and 50 meV per atom higher.", "The relaxed crystal is itself among the listed phases, one from the Materials Project, and the Materials Project or the COD lists a sample in its space group.", "No lower state came from starting with parallel spins.", "Its electrons could fill whole bands, but these overlap the next by at least 0.85 eV."]}, "run_times": {"relaxation_and_ground_state": ["Our DFT code, r²SCAN single point, 4 runs (3 atoms): from 2 s (847 k-points, light settings) to 10 s (847 k-points, spin-polarised, light settings) on 4 vCPUs, summing to 22 s.", "Our DFT code, r²SCAN relaxation (3 atoms, 1,125 k-points, 6 steps): 10 s on 4 vCPUs (Intel Xeon).", "Our DFT code, r²SCAN relaxation (3 atoms, 6,174 k-points, 5 steps): 8 s on 16 vCPUs (AMD EPYC).", "Our DFT code, r²SCAN single point with band energies (3 atoms, 1,352 k-points, bands at 540 k-points): 6 s on 4 vCPUs (AMD EPYC).", "Our DFT code, r²SCAN single point with density of states (3 atoms, 3,600 k-points): 22 s on 4 vCPUs (Intel Xeon).", "Our DFT code, r²SCAN+SOC single point with density of states (3 atoms, 3,600 k-points): 8 s on 16 vCPUs (AMD EPYC).", "Together these used 8.3 vCPU-minutes."]}}